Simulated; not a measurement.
{"formula": "FeSn2(CN)6", "space_group": "P-3", "property": "lattice thermal conductivity", "of": {"temperature_K": 600}, "method": {"name": "the phonons' Boltzmann equation with three-phonon, four-phonon and isotope scattering, and wave-like tunnelling between branches, on forces from r²SCAN+rVV10", "program": "The DFT code, phono3py 4.13 and FourPhonon 1.3, with our own scripts for the force constants", "known_error": "In our tests near 300 K, some in PBEsol, crystals that were too anharmonic for this method or had imaginary modes came out at 0.3 to 4 times the measured value."}, "notes": ["The crystal is taken as perfectly ordered, and any mixing of its elements on one kind of site, as in a solid solution, would usually lower the conductivity, and greatly if their masses differ widely.", "Wavevectors q are in the reciprocal axes of the conventional cell.", "The values leave out spin–orbit coupling.", "The remaining notes are on the crystal's structure and ground state.", "The gap in r²SCAN+rVV10 is typically 20 to 30% too narrow, by our tests."], "caution": "Some of these results are doubtful; see the notes after them.", "structure": {"cell": {"a": 7.132, "c": 5.217}, "sites": [["Fe", "1a", 0, 0, 0], ["Sn", "2d", "1/3", "2/3", 0.4143], ["C", "6g", 0.0775, 0.2459, 0.8002], ["N", "6g", 0.1217, 0.4038, 0.6859]], "relaxed_in": "r²SCAN+rVV10", "starting_structure": "a calculated one from the Materials Project"}, "values": {"conductivity_W_per_m_K": null}, "ground_state": {"method": "r²SCAN+rVV10", "program": "dft", "energy_above_hull_meV_per_atom": 249, "magnetic_order": "none"}, "notes_on_the_results": {"notes": ["The conductivity isn't settled, since the calculation gives its phonons a mean width of 29.1% of their frequencies, counting none as over 100%, which is too wide for the method, whose limit is 8%. That width may be the method's error, since the crystal has stiff bonds, with phonons up to 2178 cm⁻¹, and where such bonds swing, as in a molecular ion, this method can overstate four-phonon scattering. Without four-phonon scattering, whose calculated rates are unsure once they are so high, the mean width would be 4.7%. The fitted force constants give no imaginary phonon.", "Much of the heat would pass by tunnelling between modes, which this method overestimates in a crystal of weakly bound layers, chains or molecules. The solution itself came to 1.13 W/(m K), as a mean over directions. That and the figures below may be far off, and count as no values. In our tests, crystals that were too anharmonic mostly came out at 0.4 to 0.9 times their measured conductivities, but CuI at 4 times. The force constants were fitted to the forces in 92 randomly displaced supercells, with Born charges found by perturbation theory with r²SCAN.", "By direction, the solution came to 1.23 W/(m K) in the plane of a and b, and 0.91 along c. The lowest isn't settled, since much of it is tunnelling between modes, which this method overestimates across weakly bound layers or chains.", "The heat capacity is 2.26 MJ/(m³ K). In displacements as large as classical thermal motion's, the cubic forces are 21% of the harmonic ones. The strongest bonds set that figure, which says little of a loosely held atom. Over all the modes, most of which carry little heat, the phonons' widths are on average 29.1% of their frequencies, and would be 4.7% without four-phonon scattering. Four-phonon collisions make 67% of the scattering of those that carry the heat.", "Half of the heat is carried by phonons below 40 cm⁻¹, and nine tenths below 156, in a spectrum that reaches 2178 and whose widest gap runs from 634 to 2086. Half is carried by free paths of over 4.0 nm, in modes that hold 0.68% of the heat capacity. Half is carried by phonons that are faster than 2.4 km/s, and half by those that live longer than 1.6 ps. These medians follow whichever modes still carry the heat, so more scattering can raise them.", "By frequency, in steps of 25 cm⁻¹ from zero, the shares of the heat are 24, 41, 13, 5, 3, 3, 2, 2 and 3%, with 4% above 225. By branch, counted from the lowest at each wavevector, the first 6 carry 24, 28, 25, 2, 2 and 2%, and the other 39 together 17%.", "These are the 8 modes with the largest shares of the heat on this mesh of 539 wavevectors, each with its number of equivalent wavevectors, its frequency, speed and lifetime, and their joint share: branch 3 at q = (1/7, 0, 0), ×6, 35 cm⁻¹, 4.4 km/s, 3.2 ps, 7.0%; branch 2 at q = (1/7, 0, 0), ×6, 22 cm⁻¹, 3.0 km/s, 4.2 ps, 4.5%; branch 1 at q = (1/7, 0, 0), ×6, 20 cm⁻¹, 2.7 km/s, 4.5 ps, 3.7%; branch 3 at q = (1/7, 0, 1/11), ×6, 44 cm⁻¹, 4.0 km/s, 2.2 ps, 3.2%; branch 3 at q = (0, 0, 1/11), ×2, 16 cm⁻¹, 2.8 km/s, 13 ps, 3.0%; branch 2 at q = (0, 0, 1/11), ×2, 16 cm⁻¹, 2.8 km/s, 13 ps, 3.0%; branch 3 at q = (0, 1/7, 1/11), ×6, 33 cm⁻¹, 3.1 km/s, 3.3 ps, 3.0%; branch 2 at q = (1/7, 0, 1/11), ×6, 19 cm⁻¹, 2.0 km/s, 7.7 ps, 2.8%. The modes nearest Γ also stand for the longer waves that the mesh misses, so their shares, and those of the lowest frequencies, depend on the mesh. The four-phonon rates are sampled at random, so the lifetime and share of a mode that is scattered mostly that way can be far off.", "It would be 80% higher without four-phonon scattering, the same with one isotope of each element, and the same by relaxation times. Tunnelling between modes gives 70% of it, or 0.79 W/(m K), which is left out of the shares of the heat above. Our own correction for the longest sound waves, which phono3py's mesh samples poorly, gives 5% of the conductivity. In grains of 100 nm, whose walls scatter every phonon, it is 1.10 W/(m K), or 97% as much. That includes 0.79 W/(m K) of tunnelling, which was calculated again with the walls' scattering added to the modes' widths. Of the heat in those grains, tunnelling aside, half is carried below 42 cm⁻¹ and nine tenths below 166, and the lowest three branches carry 76%. Tunnelling isn't calculated again for the mean values without four-phonon scattering and with one isotope of each element, but is held at 0.79 W/(m K).", "By the fitted force constants, the lowest optical mode at Γ is 89 cm⁻¹, with 61% of its kinetic energy on Sn and 32% on N; and the lowest mode of the waves that double the cell, at L, is 48 cm⁻¹, with 69% of its kinetic energy on Sn and 16% on N. A mode can be low because its atoms are heavy, so these shares needn't show which atom is held most loosely.", "At 600 K its phonons are strongly damped. Heat then also shifts their frequencies, which is left out, and can change the value by a third or more. The widths and the four-phonon share may be too high, and the conductivity too low, since the crystal has stiff bonds, with phonons up to 2178 cm⁻¹, and where such bonds swing, as in a molecular ion, this method can overstate four-phonon scattering.", "A separate calculation of its harmonic spectrum, by frozen waves, found no imaginary mode at its own wavevectors."]}, "run_times": {"this_property": ["Drawing of randomly displaced supercells: 2 s on 4 vCPUs (Intel Xeon).", "r²SCAN+rVV10 single point, 84 runs: from 7 s (75 atoms, 2 k-points) to 17 s (75 atoms, 2×2×2 k-mesh) on 16 vCPUs (AMD EPYC), summing to 14 min.", "r²SCAN+rVV10 single point, 12 runs: from 12 s (60 atoms, 2 k-points) to 21 s (45 atoms, 4 k-points) on 4 vCPUs (AMD EPYC), summing to 3.6 min.", "r²SCAN DFPT permittivity and Born charges with their ground state (15 atoms, 48 k-points, further k-points of its own for the field's response): 25 s on 4 vCPUs (Intel Xeon 6975P-C).", "phono3py and FourPhonon, phonon Boltzmann transport with three-phonon scattering and randomly sampled four-phonon processes, after a fit of force constants to given forces (15 atoms, 539 three-phonon q-points): 3.3 min on 16 vCPUs (AMD EPYC).", "Together these used 5.0 vCPU-hours."]}}